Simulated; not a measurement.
{"formula": "CaPt5Ge2", "space_group": "Immm", "property": "electric field gradients and quadrupole couplings", "method": {"name": "r²SCAN", "program": "dft", "known_error": "These runs use's own PAW data, which differ from the ground state's."}, "notes": ["The gradients are for atoms at rest. Vzz is the tensor's principal value of largest size. A coupling is the size of eQVzz/h, for the isotope's tabulated quadrupole moment Q (Stone, IAEA, INDC(NDS)-0833, 2021). A site's number counts its element's sites in the structure's order.", "Spin–orbit coupling is left out, which can move the gradients at and beside Pt. In our tests it moved some heavy elements' by next to nothing, and Bi's in Bi₂Se₃ by over half."], "caution": "Some of these results are doubtful; see the notes after them.", "values": {"sites": {"Ca": {"Vzz_1e21_V_per_m2": 1.98, "asymmetry": 0.16, "isotope": "43Ca", "quadrupole_coupling_size_MHz": 1.95, "highest_NQR_line_MHz": 0.416}, "Pt1": {"Vzz_1e21_V_per_m2": -4.07, "asymmetry": 0.18, "Vzz_axis": "along a"}, "Pt2": {"Vzz_1e21_V_per_m2": -5.3, "asymmetry": 0.43, "Vzz_axis": "at 18° to its shortest bond (to Ge)"}, "Ge": {"Vzz_1e21_V_per_m2": 10.0, "asymmetry": 0.42, "isotope": "73Ge", "quadrupole_coupling_size_MHz": 47.4, "highest_NQR_line_MHz": 7.79}}}, "structure": {"cell": {"a": 3.911, "b": 7.189, "c": 9.824}, "sites": [["Ca", "2a", 0, 0, 0], ["Pt", "2d", 0.5, 0, 0.5], ["Pt", "8l", 0, 0.1978, 0.3551], ["Ge", "4j", 0.5, 0, 0.2486]], "relaxed_in": "r²SCAN", "starting_structure": "a calculated one from the Open Quantum Materials Database"}, "ground_state": {"method": "r²SCAN", "program": "dft", "energy_above_hull_meV_per_atom": 13, "magnetic_order": "none"}, "notes_on_the_results": {"notes": ["By Löwdin's projections in the DFT code, Pt1's d orbitals hold 8.98 electrons, and dxy + dx²−y² − (dxz + dyz)/2 − dz² is +0.01, with z along the axis of Vzz; Pt2's d orbitals hold 9.03 electrons, and dxy + dx²−y² − (dxz + dyz)/2 − dz² is +0.12, with z along the axis of Vzz. These counts move charge from anions to cations, so they compare only between sites with like neighbours, and to about 0.03 electron. A positive imbalance makes Vzz more positive, but uneven p orbitals, which aren't counted, often outweigh it.", "The gradient at Pt1 and Pt2 is what is left of large parts that cancel.", "At Ca and Ge, a coarser mesh of k-points may change the gradient by up to a quarter, or by 0.04 × 10²¹ V/m² where it is small.", "We haven't compared a gradient at Pt1 and Pt2 with measurement, so the known error doesn't cover it."]}, "run_times": {"this_property": ["r²SCAN single point with electric field gradients (8 atoms, 3,600 k-points): 3.9 min on 4 vCPUs (Intel Xeon).", "r²SCAN single point with electric field gradients on a coarser k-mesh as a check (8 atoms, 1,536 k-points): 87 s on 4 vCPUs (Intel Xeon).", "r²SCAN single point (8 atoms, 640 k-points): 34 s on 4 vCPUs (AMD EPYC).", "Together these used 24 vCPU-minutes."]}}